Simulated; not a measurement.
{"property": "XPS core-level shifts at a defect", "host": "rock-salt MgO", "formula": "MgO", "space_group": "Fm-3m", "defect": "P on a site of O", "symbol": "P_O(-1)", "charge": -1, "series": ["Core-level shifts of the host's atoms around a guest on a site of O in rock-salt MgO"], "method": "Every value is calculated by DFT, and not measured, in the plane-wave PAW program VASP 6.6.1. The cell has 160 sites, on a lattice from r²SCAN in our DFT code, with one mean-value k-point, a cutoff of 410 eV and the PAW files Mg_GW, O and P_GW. The start is the lowest state of this charge in an earlier search of many sites, shapes and spins, in r²SCAN and HSE06. Its relaxation is in the meta-GGA r²SCAN, as a closed shell. That state's bonds, charges and core levels are used to choose at most three atoms, within 5.5 Å of the defect. On that structure, r²SCAN, the screened hybrid HSE06 and the GGA PBEsol give each one's binding energy as the difference of two total energies (ΔSCF), without and with a whole core hole. Its electron leaves the cell, the valence electrons relax, and the atoms and the other core electrons are held. The hole has no spin, and there is no spin–orbit coupling. Such an energy holds a constant of the PAW file, so only its shift is given, from a reference in the same supercell. Our own code aligns each cell with the perfect one by its far atoms' core levels, and takes out the potential of a charged defect's images, as Kumagai and Oba's point charges (Phys. Rev. B 89, 195205) in the crystal's calculated static permittivity. Bader charges are from critic2, with the smooth valence density summed in the whole density's basins, so they can differ from all-electron ones. The warm-ups start from neutral atoms' density, which in a charged cell draws a harmless warning from VASP's mixer (BRMIX).", "definitions": "A positive shift is to a higher binding energy. It's that between two peaks of one sample, with one Fermi level, in the limit of few defects. A defect that moves the Fermi level also moves all the peaks together, which isn't counted. A charged defect's own potential is counted, with no screening by free carriers or by a nearby defect of the other sign. The initial-state part is from the Kohn–Sham core level in the ground state, and the screening part is the rest, which is negative where the electrons screen the hole better than at the reference. The final state is the one that an SCF with a closed shell reached, and there are no satellites, widths or intensities. Few atoms lie beside a dilute defect, so a shift doesn't show that its peak could be seen. A small v is a vacancy.", "lab_check": "This method missed its lab check, whose mark was a mean miss of 25%. On 36 shifts of a host's atom with one or two known bonds changed, r²SCAN's mean miss was 0.63 eV, or 56% of the measured shifts' mean size (59% in HSE06 and 52% in PBEsol). Of the 34 that were measured at 0.3 eV or more, it gave 33 the right sign and 1 almost no shift, but it gave the smaller shift of Si–H in silicon the wrong sign. All are lines of O, C, Si, Ge or As, so no metal's line was checked, and none was measured at a lone defect in a bulk crystal. They are of the same bond at a surface, at an interface or in a film, where its strain, screening and charge differ. Our shift was too large in 13 of the 14 where our defect was charged (mostly O–H), and too small in 15 of the 22 where it was neutral. On 6 shifts between two forms of a guest, mostly in heavily doped or implanted samples, r²SCAN's mean miss was 2.55 eV (89%), with every sign right. Most of that miss is from two shifts in SiO₂ between forms of opposite charge, which it made about 2.5 times too large.", "known_error": "In our tests in r²SCAN, a cell about twice as large moved 35 shifts at 16 charged defects by a mean 0.02 eV (1.5% of their mean size) and at most 0.08, and 12 shifts at 6 neutral ones by a mean 0.04 eV (6%) and at most 0.15, at a deep defect in silicon. A cutoff of 600 eV with harder PAW files for the light elements moved 20 shifts by a mean 0.01 eV (0.7%). Like atoms' core levels in the perfect cells differ by up to 0.04 eV, and mostly by under 0.01, so a shift of under 0.1 eV means little. Searching 47 defects again, with three times the random moves, found a state that was over 0.1 eV lower at 5 of their 154 stable charges (3%), all in oxides.", "notes": ["P's own line isn't given, as this defect is the reference for P's other forms in this crystal.", "In our test on one pair of gas molecules, the frozen core of this PAW file for Mg made the Mg 2p shift 13% larger than all-electron ΔSCF's in PySCF."], "lines": [{"line": "Mg 2p", "atom": "Mg4", "which": "the Mg whose bonds the defect changes most, or one of several such, which is on or near a site of its own, 2.3 Å from the nearest part of the defect", "neighbours_in_r²SCAN": "5 O at 1.98 to 2.19 Å and 1 P at 2.27 Å", "Bader_charge_in_r²SCAN_e": 1.64, "against": "the line of Mg in the perfect crystal", "shift_eV": {"r²SCAN": -1.06, "HSE06": -1.04, "PBEsol": -0.99}, "agreement_between_methods": "The three methods agree on the sign. They span 0.07 eV, or 7% of their mean size.", "parts_in_r²SCAN_eV": {"initial_state": -0.74, "screening": -0.32}, "alignment_and_images_included_in_r²SCAN_eV": -0.29, "reference_sites_in_r²SCAN": [{"neighbours": "6 O at 2.10 Å", "Bader_charge_e": 1.67}]}, {"line": "O 1s", "atom": "O9", "which": "of the O at and around the defect, the one with the largest initial-state shift, which is on or near a site of its own, 3.1 Å from the nearest part of the defect", "neighbours_in_r²SCAN": "6 Mg at 2.04 to 2.19 Å", "Bader_charge_in_r²SCAN_e": -1.67, "against": "the line of O in the perfect crystal", "shift_eV": {"r²SCAN": -0.71, "HSE06": -0.7, "PBEsol": -0.68}, "agreement_between_methods": "The three methods agree on the sign. They span 0.03 eV, or 4% of their mean size.", "parts_in_r²SCAN_eV": {"initial_state": -0.61, "screening": -0.1}, "alignment_and_images_included_in_r²SCAN_eV": -0.28, "reference_sites_in_r²SCAN": [{"neighbours": "6 Mg at 2.10 Å", "Bader_charge_e": -1.67}]}], "structure_in_r²SCAN": {"shape": "One P lies on a 6-fold site of O, with 6 Mg at 2.27 Å.", "largest_force_eV_per_Å": 0.02, "triplet_above_the_closed_shell_at_this_structure_and_k_point_eV": 4.52, "nearest_and_most_shifted_atoms": {"columns": "atom, x, y and z (Å from the defect's middle), Bader charge (e), and initial-state shift (eV; Mg 2p and O 1s) from its own site in the perfect crystal, or for one of the defect's own atoms from its reference", "rows": ["P1 0.000 0.000 0.000 -2.20 –", "Mg2 -2.267 0.000 -0.002 +1.64 -0.74", "Mg3 0.002 0.000 -2.267 +1.64 -0.74", "Mg4 2.267 0.001 0.003 +1.64 -0.74", "Mg5 -0.003 0.001 2.267 +1.64 -0.74", "Mg6 0.000 2.268 0.000 +1.64 -0.74", "Mg7 0.001 -2.267 0.001 +1.64 -0.74", "O8 -2.189 -2.189 -0.001 -1.67 -0.61", "O9 0.002 -2.189 -2.190 -1.67 -0.61", "O10 -2.189 2.190 -0.001 -1.67 -0.61", "O11 -0.001 -2.189 2.190 -1.67 -0.61", "O12 0.002 2.190 -2.190 -1.67 -0.61", "O13 2.190 2.190 0.002 -1.67 -0.61", "O14 2.190 -2.189 0.002 -1.67 -0.61", "O15 -0.001 2.190 2.190 -1.67 -0.61", "O16 -2.188 0.000 -2.192 -1.67 -0.61"]}, "primitive_cell_Å": ["2.1019 -2.1019 0.0000", "-2.1019 0.0000 -2.1019", "2.1019 2.1019 0.0000"], "supercell_matrix": [[1, 4, 5], [-1, -2, 3], [3, -2, -1]], "nearest_image_Å": 12.6}, "run_times": ["r²SCAN relaxation in VASP, with core levels and a triplet's single point (160 atoms): 386 s on 16 vCPUs (AMD EPYC).", "r²SCAN relaxation of the perfect cell in VASP, with core levels and Bader charges (160 atoms): 262 s on 16 vCPUs (AMD EPYC).", "r²SCAN single point in VASP, and its Bader charges in critic2, 2 runs (160 atoms): 160 to 300 s each on 16 vCPUs (AMD EPYC).", "r²SCAN single points without a core hole and with each, in VASP, from a semilocal warm-up, 3 runs (160 atoms): 244 to 511 s each on 16 vCPUs (AMD EPYC).", "HSE06 single point without a core hole, in VASP, from a semilocal warm-up, 2 runs (160 atoms): 462 to 619 s each on 16 vCPUs (AMD EPYC).", "HSE06 single point with a core hole, in VASP, from a semilocal warm-up, 4 runs (160 atoms): 529 to 730 s each on 16 vCPUs (AMD EPYC, Intel Xeon).", "PBEsol single points without a core hole and with each, in VASP, from a semilocal warm-up, 3 runs (160 atoms): 115 to 244 s each on 16 vCPUs (AMD EPYC).", "PBEsol single point without a core hole, in VASP, from a semilocal warm-up (160 atoms): 59 s on 16 vCPUs (AMD EPYC)."]}